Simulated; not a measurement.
{"material": "amorphous As₃₃Ga₁₂Se₅₅", "nominal_atomic_percent": {"As": 33.0, "Ga": 12.0, "Se": 55.0}, "how_its_cells_were_made": "A learned potential (a NEP) cooled 6 melts of about 100 atoms (starting temperature 1200 K) at 0.7 K/ps, under 0.3 GPa, and another, PET-MAD, annealed them. VASP, in r²SCAN+rVV10 without spin, then relaxed each glass's atoms and volume at 0 K. The melts were cooled under a load, which was chosen to bring six trial glasses near their measured densities. So fast a quench leaves more disorder than a real glass has, and the composition may really crystallise or unmix.", "cell": "Number 2 of 6. One cell's values scatter about the glass's.", "atoms_in_the_cell": {"As": 34, "Ga": 12, "Se": 56}, "structure": {"method": "A learned potential's quench, last relaxed in r²SCAN+rVV10 by our DFT code.", "cubic_cell_side_angstrom": 14.219, "positions_angstrom": {"As": [[14.02, 7.39, 11.4], [2.0, 7.07, 8.72], [10.58, 8.51, 4.88], [4.4, 13.12, 13.27], [12.39, 6.22, 0.3], [12.09, 10.59, 9.39], [7.61, 4.28, 8.55], [13.5, 5.87, 2.43], [9.69, 3.72, 7.26], [4.79, 12.78, 8.02], [7.77, 11.08, 8.84], [3.08, 4.47, 11.88], [10.14, 12.47, 1.36], [1.73, 14.08, 9.67], [7.98, 6.92, 11.85], [7.7, 9.83, 6.66], [0.52, 6.67, 6.74], [10.7, 12.03, 3.73], [10.95, 11.44, 11.5], [4.55, 9.2, 8.1], [5.96, 0.23, 4.95], [1.22, 10.29, 8.03], [4.36, 1.89, 2.35], [4.76, 5.8, 10.6], [8.24, 13.2, 12.55], [11.37, 5.12, 3.52], [0.65, 5.45, 10.02], [10.21, 8.02, 12.58], [4.16, 2.23, 11.49], [9.83, 3.43, 10.87], [7.31, 5.96, 0.93], [5.4, 6.81, 4.85], [2.45, 5.92, 3.54], [13.41, 13.51, 6.84]], "Ga": [[7.99, 3.18, 4.38], [1.0, 8.26, 0.64], [11.26, 1.53, 3.2], [0.78, 0.61, 11.82], [4.32, 7.39, 13.66], [0.04, 13.71, 2.43], [13.46, 2.66, 0.14], [12.53, 10.03, 1.54], [0.63, 2.82, 3.71], [8.61, 7.36, 3.84], [1.04, 11.93, 13.53], [7.92, 0.93, 1.15]], "Se": [[5.76, 10.33, 9.88], [10.98, 2.59, 8.96], [11.49, 4.06, 0.12], [3.1, 7.79, 4.95], [0.11, 11.18, 10.0], [0.94, 0.57, 4.35], [7.82, 12.88, 1.91], [0.44, 6.2, 13.5], [6.45, 7.9, 7.42], [8.5, 1.87, 6.31], [10.6, 14.12, 4.8], [2.97, 1.96, 9.43], [1.99, 4.18, 5.16], [13.82, 9.89, 13.7], [9.82, 8.8, 7.15], [12.49, 3.17, 4.56], [6.67, 8.03, 14.07], [13.94, 0.72, 8.74], [8.01, 5.42, 5.19], [7.89, 4.86, 13.08], [2.98, 11.61, 12.08], [5.95, 2.16, 0.6], [11.74, 6.8, 11.04], [4.69, 5.35, 2.9], [1.15, 12.17, 6.55], [9.21, 2.68, 2.36], [3.95, 5.02, 14.01], [9.18, 5.65, 9.86], [7.14, 13.23, 7.92], [5.56, 2.62, 4.41], [13.5, 13.23, 12.66], [13.83, 8.27, 2.77], [9.45, 6.79, 1.65], [9.26, 9.68, 11.14], [3.23, 8.73, 1.07], [12.44, 0.66, 1.25], [13.32, 5.3, 8.19], [3.7, 7.83, 11.37], [6.5, 8.5, 3.59], [4.22, 0.39, 6.58], [13.95, 2.7, 12.03], [11.55, 12.14, 7.62], [10.16, 10.04, 1.19], [9.69, 13.27, 10.59], [13.79, 8.94, 6.92], [4.59, 10.94, 6.41], [2.92, 0.99, 13.19], [9.07, 1.1, 13.26], [11.69, 6.45, 5.5], [7.63, 2.6, 10.24], [13.1, 11.65, 3.31], [4.72, 13.8, 2.98], [1.1, 3.36, 1.44], [1.89, 12.68, 1.38], [3.87, 5.61, 8.35], [5.99, 13.61, 11.49]]}}, "density": {"method": "The volume that VASP's r²SCAN+rVV10 gave after the learned potential's quench.", "known_error": "It was about 4% under the measured density in 32 chalcogenide glasses and films.", "g_per_cm3": 4.51}, "thermal_conductivity": {"method": "Calculated by the harmonic theory of Allen and Feldman, in r²SCAN+rVV10 without spin, by our plane-wave PAW DFT code. That relaxed the cell's atoms again at its volume, to 0.003 eV/Å, and found its force constants by perturbation theory, at 420 eV and Γ. They were interpolated to 4×4×4 wavevectors. The long-ranged forces of the Born charges are left out in this cell, where the filled and empty levels at that k-point, which may be a defect's, lie within 0.5 eV, and the levels there are smeared by 0.05 eV. A mode's diffusivity sums its couplings to the others by the heat flux, and we gave that sum's delta function a Gaussian's standard deviation of 0.4 meV, which is four spacings of the lower half of the modes. The modes have Bose–Einstein statistics, and the structure is frozen at every temperature. Anharmonicity, the long free paths of sound waves, any electrons' heat and a film's interfaces are left out.", "known_error": "It usually reads low, and it failed its check on changes. For about 35 chalcogenide glasses and films at room temperature, it gave a median of about 0.75 of the measured value, and 0.6 to 1.15 for eight in ten. Most bulk selenides read about 0.7, as did Ge₂Sb₂Te₅, the best-measured film, while one laboratory's films and two Te-rich glasses mostly read high. It followed the changes among bulk Ge–Ga–Se glasses, but among like tellurides it did worse than assuming none. Other temperatures are unchecked, and many such glasses soften or crystallise below 600 K.", "at_300_k_w_per_m_k": 0.158, "along_x_y_and_z_at_300_k_w_per_m_k": [0.16, 0.173, 0.139], "by_temperature_w_per_m_k": {"100 K": 0.14, "150 K": 0.15, "200 K": 0.154, "250 K": 0.156, "300 K": 0.158, "400 K": 0.159, "500 K": 0.16, "600 K": 0.16}}, "run_times": ["r²SCAN+rVV10 relaxation, perturbation theory and Allen–Feldman sums in our DFT code (102 atoms): 3,581 s on 16 vCPUs (AMD EPYC)."]}